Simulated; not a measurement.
{"formula": "Mg2Ag2In", "space_group": "C2/c", "property": "surface energy and work function", "of": {"face": "(2 0 -1)", "termination": "Mg, with Ag2In at 0.12 Å beneath it as cut"}, "method": {"name": "r²SCAN on a slab", "program": "dft", "known_error": "In our r²SCAN tests, work functions were 0.2 eV too low on average and up to 0.7 (37 faces of 16 crystals), and five elements' mean surface energies within 21% of measurement; compounds' are untested."}, "notes": ["The surface stress is rough: in our test on one face of a metal, it went from 0.8 to 1.9 N/m with the mesh and the thickness.", "The cut breaks 15.0 Mg–Ag (2.92 to 3.03 Å), 10.0 Mg–In (2.99 to 3.07 Å), 5.0 Ag–Ag (2.84 to 3.05 Å), 5.0 Ag–In (2.91 Å) and 2.5 Mg–Mg (3.15 Å) bonds per nm², for the two new faces together.", "The slab is bare and stoichiometric. A learned potential (PET-OMat) chose its cut and starting positions, from which r²SCAN relaxed it. A reconstruction may have been missed, and no other thickness was tried."], "structure": {"cell": {"a": 10.119, "b": 5.232, "c": 7.762, "beta": 110.4}, "sites": [["Mg", "8f", 0.1865, 0.1616, 0.1488], ["Ag", "8f", 0.1082, 0.3314, 0.4581], ["In", "4e", 0, 0.7938, 0.25]], "relaxed_in": "r²SCAN", "starting_structure": "a calculated one from the Alexandria database", "slab": {"atoms": 30, "thickness_A": 14.4, "surface_cell": {"a": 5.23, "b": 8.08, "gamma": 71.1}}}, "values": {"surface_energy_J_per_m2": 0.79, "work_function_eV": 4.22, "tensile_surface_stress_averaged_over_directions_N_per_m": 2.3, "outer_atoms_move_out_from_slab_middle_A": {"Mg": 0.1}}, "ground_state": {"method": "r²SCAN", "program": "dft", "energy_above_hull_meV_per_atom": 18, "magnetic_order": "none"}, "run_times": {"this_property": ["The learned potential PET-OMat, first guess at the structure, which DFT may not use (10 atoms): 8 s on 4 vCPUs (AMD EPYC).", "The learned potential PET-OMat, screening and relaxations of candidate slabs, 3 runs (at most 112 atoms): from 27 s (1 face) to 4.3 min (16 faces) on 16 vCPUs (AMD EPYC), summing to 5.5 min.", "r²SCAN relaxation in a fixed cell, 4 runs (cell with vacuum): from 26 s (40 atoms, 20 k-points, 5 steps) to 1.9 min (40 atoms, 28 k-points, 5 steps) on 16 vCPUs, summing to 4.3 min.", "r²SCAN single point, 8 runs: from 40 s (30 atoms, 77 k-points, cell with vacuum) to 3.0 min (40 atoms, 66 k-points, cell with vacuum) on 16 vCPUs, summing to 10 min.", "Together these used 5.4 vCPU-hours.", "These runs were for 4 cuts of its faces together."]}}